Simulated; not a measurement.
{"series": "Capture at the levels of Al_Si–Hf_Si in α-quartz SiO₂", "what_changes": "the charge", "about": "These values are gathered from the members' own records, and the series may have further members that aren't given here. A pair of members is compared in the methods that have both. The methods disagree on it if two put it in opposite orders, each by more than any stated margin, and it's otherwise too close to tell if one is within that margin. Signs are counted likewise. A percentage is null where the mean size is within the margin. Agreement between methods doesn't show that they're right.", "quantities": [{"quantity": "the level above the valence band, in eV", "methods_and_checks": ["DFT, in supercells of 120 to 224 sites, with the screened hybrid HSE06, r²SCAN with 1/ε∞ of exact exchange (DD-r²SCAN), the middle-range hybrid HISS and plain r²SCAN. Each has its own band edges and its own curves, along the line between the two charges' minima. A small v is a vacancy. HSE06's levels passed their lab check, missing 55 measured ones, mostly in Si, Ge and GaN, by 0.13 eV on average (10% of the gap), while HISS's and r²SCAN's failed it. HSE06's differences within a host missed by 0.14 eV, nearly their own mean size, its only three in oxides were about 0.4 eV too shallow, and no gate oxide or silicon nitride was checked."], "members": [{"member": "(+1/0)", "note": "Its own record has further notes. The search for starts, in HSE06 or r²SCAN, met a state well under its own lowest Al_Si–Hf_Si(+1), at this charge or another, in which the host had rearranged further or another defect had formed. That state wasn't taken as a start.", "HSE06": 0.04, "DD-r²SCAN": 1.64, "HISS": 0.53}, {"member": "(0/-1)", "note": "Its own record has further notes.", "HSE06": 1.62, "DD-r²SCAN": 3.36, "HISS": 2.23, "r²SCAN": 0.95}], "agreement": {"margin": 0.03, "all methods": {"on_each_member's_sign": {"agree": 2, "disagree": 0}, "on_each_pair's_order": {"disagree": 0}}, "DD-r²SCAN against HSE06": {"on_each_member's_sign": {"agree": 2, "disagree": 0}, "on_each_pair's_order": {"disagree": 0}, "mean_difference": 1.67, "mean_absolute_difference_as_percent_of_the_mean_size": 201.2, "mean_absolute_difference_in_changes_between_members_as_percent_of_their_mean_size": 8.9}, "HISS against HSE06": {"on_each_member's_sign": {"agree": 2, "disagree": 0}, "on_each_pair's_order": {"disagree": 0}, "mean_difference": 0.55, "mean_absolute_difference_as_percent_of_the_mean_size": 66.3, "mean_absolute_difference_in_changes_between_members_as_percent_of_their_mean_size": 7.6}}}, {"quantity": "the mean of the two charges' relaxation energies, in eV", "methods_and_checks": ["DFT, in supercells of 120 to 224 sites, with the screened hybrid HSE06, r²SCAN with 1/ε∞ of exact exchange (DD-r²SCAN), the middle-range hybrid HISS and plain r²SCAN. Each has its own band edges and its own curves, along the line between the two charges' minima. A small v is a vacancy. These missed their lab check: 20 in HSE06, mostly in GaN, were too large by 0.17 eV on average (53% of their mean), as an offset and not a factor, though changes within a host were good to 28%."], "members": [{"member": "(+1/0)", "note": "Its own record has further notes. HSE06's and HISS's rest on an extended curve.", "HSE06": 0.98, "DD-r²SCAN": 1.55, "HISS": 1.4}, {"member": "(0/-1)", "note": "Its own record has further notes. r²SCAN's rests on an extended curve.", "HSE06": 1.26, "DD-r²SCAN": 1.6, "HISS": 1.52, "r²SCAN": 0.9}], "agreement": {"margin": 0.03, "all methods": {"on_each_member's_sign": {"agree": 2, "disagree": 0}, "on_each_pair's_order": {"disagree": 0}}, "DD-r²SCAN against HSE06": {"on_each_member's_sign": {"agree": 2, "disagree": 0}, "on_each_pair's_order": {"disagree": 0}, "mean_difference": 0.455, "mean_absolute_difference_as_percent_of_the_mean_size": 40.6, "mean_absolute_difference_in_changes_between_members_as_percent_of_their_mean_size": 82.1}, "HISS against HSE06": {"on_each_member's_sign": {"agree": 2, "disagree": 0}, "on_each_pair's_order": {"disagree": 0}, "mean_difference": 0.34, "mean_absolute_difference_as_percent_of_the_mean_size": 30.4, "mean_absolute_difference_in_changes_between_members_as_percent_of_their_mean_size": 57.1}}}, {"quantity": "the classical barrier to capturing a hole, in eV, where the level is in the gap and the curves give one under 2.5", "methods_and_checks": ["DFT, in supercells of 120 to 224 sites, with the screened hybrid HSE06, r²SCAN with 1/ε∞ of exact exchange (DD-r²SCAN), the middle-range hybrid HISS and plain r²SCAN. Each has its own band edges and its own curves, along the line between the two charges' minima. A small v is a vacancy. These missed their lab check: half of 16 in HSE06 were 0.12 to 2.3 eV where the measured activation energy is under 0.09, so a high one doesn't show that the real capture is slow."], "members": [{"member": "(+1/0)", "note": "Its own record has further notes. HSE06's and DD-r²SCAN's rest on an extended curve.", "DD-r²SCAN": 0.01}, {"member": "(0/-1)", "note": "Its own record has further notes. DD-r²SCAN's, HISS's and r²SCAN's rest on an extended curve.", "r²SCAN": 0.04}]}]}